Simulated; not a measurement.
{"formula": "Rb4Pm3HoS8", "space_group": "R-3m", "property": "band gap", "method": {"name": "HSE06, without phonons or spin–orbit coupling", "program": "our DFT code", "known_error": "In our tests on six semiconductors with 4f electrons in the core, HSE06's gap was narrower than the measured one, mostly an edge of absorption, by 0.35 eV on average and by up to 0.6."}, "notes": ["Whether the gap is direct is left open, since the calculated cell is nearly 4 copies of a smaller one, whose bands it folds together.", "Real 4f levels can lie within the gap, and absorb light below it.", "The remaining notes are on the crystal's structure and ground state.", "Pm and Ho are calculated as trivalent, with their 4f electrons held in the core, so those moments and levels are left out. Their PAW files are pslibrary's, regenerated with an added f projector that was set by agreement with VASP."], "values": {"band_gap_eV": 3.11, "gap_type": null, "least_direct_gap_eV": null}, "structure": {"cell": {"a": 8.251, "c": 22.865}, "sites": [["Rb", "3a", 0, 0, 0], ["Rb", "9e", 0.5, 0, 0], ["Pm", "9d", 0.5, 0, 0.5], ["Ho", "3b", 0, 0, 0.5], ["S", "6c", 0, 0, 0.2333], ["S", "18h", 0.1629, 0.8371, 0.5655]], "relaxed_in": "r²SCAN+rVV10", "starting_structure": "a calculated one from the Alexandria database"}, "ground_state": {"method": "r²SCAN+rVV10", "program": "our DFT code", "energy_above_hull_meV_per_atom": 4, "band_gap_eV": 2.52, "magnetic_order_without_4f_moments": "none"}, "run_times": {"this_property": ["Our DFT code, HSE06 single point with band energies (16 atoms, 25 k-points, bands at 3 k-points): 75 s on 16 vCPUs (AMD EPYC)."]}}